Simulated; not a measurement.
{"formula": "Ca2ScPt7Ge3", "space_group": "I-4m2", "property": "electric field gradients and quadrupole couplings", "method": {"name": "r²SCAN", "program": "dft", "known_error": "These runs use's own PAW data, which differ from the ground state's."}, "notes": ["The gradients are for atoms at rest. Vzz is the tensor's principal value of largest size. A coupling is the size of eQVzz/h, for the isotope's tabulated quadrupole moment Q (Stone, IAEA, INDC(NDS)-0833, 2021). A site's number counts its element's sites in the structure's order.", "Spin–orbit coupling is left out, which can move the gradients at and beside Pt. In our tests it moved some heavy elements' by next to nothing, and Bi's in Bi₂Se₃ by over half."], "caution": "Some of these results are doubtful; see the notes after them.", "values": {"sites": {"Ca": {"Vzz_1e21_V_per_m2": -0.9, "asymmetry": 0.22, "isotope": "43Ca", "quadrupole_coupling_size_MHz": 0.891, "highest_NQR_line_MHz": 0.19}, "Sc": {"Vzz_1e21_V_per_m2": -0.29, "asymmetry": 0.0, "isotope": "45Sc", "quadrupole_coupling_size_MHz": 1.57, "highest_NQR_line_MHz": 0.336}, "Pt1": {"Vzz_1e21_V_per_m2": -12.8, "asymmetry": 0.0, "Vzz_axis": "along c"}, "Pt2": {"Vzz_1e21_V_per_m2": 26.4, "asymmetry": 0.48, "Vzz_axis": "at right angles to c"}, "Pt3": {"Vzz_1e21_V_per_m2": -3.08, "asymmetry": 0.77, "Vzz_axis": "at right angles to c"}, "Pt4": {"Vzz_1e21_V_per_m2": -5.36, "asymmetry": 0.55, "Vzz_axis": "at right angles to c"}, "Ge1": {"Vzz_1e21_V_per_m2": 0.42, "asymmetry": 0.0, "isotope": "73Ge", "quadrupole_coupling_size_MHz": 2.01, "highest_NQR_line_MHz": 0.335}, "Ge2": {"Vzz_1e21_V_per_m2": -4.83, "asymmetry": 0.13, "isotope": "73Ge", "quadrupole_coupling_size_MHz": 22.9, "highest_NQR_line_MHz": 3.81}}}, "structure": {"cell": {"a": 4.062, "c": 28.748}, "sites": [["Ca", "4e", 0, 0, 0.1634], ["Sc", "2a", 0, 0, 0], ["Pt", "2b", 0, 0, 0.5], ["Pt", "4e", 0, 0, 0.2964], ["Pt", "4f", 0, 0.5, 0.0692], ["Pt", "4f", 0, 0.5, 0.5693], ["Ge", "2c", 0, 0.5, 0.25], ["Ge", "4e", 0, 0, 0.3811]], "relaxed_in": "r²SCAN", "starting_structure": "a guess, made by putting other elements into another crystal's structure, and relaxing or resizing it with learned potentials"}, "ground_state": {"method": "r²SCAN", "program": "dft", "energy_above_hull_meV_per_atom": 0, "magnetic_order": "none"}, "notes_on_the_results": {"notes": ["By Löwdin's projections in the DFT code, Pt1's d orbitals hold 9.05 electrons, and dxy + dx²−y² − (dxz + dyz)/2 − dz² is −0.02, with z along the axis of Vzz; Pt2's d orbitals hold 9.08 electrons, and dxy + dx²−y² − (dxz + dyz)/2 − dz² is −0.24, with z along the axis of Vzz; Pt4's d orbitals hold 8.99 electrons, and dxy + dx²−y² − (dxz + dyz)/2 − dz² is +0.11, with z along the axis of Vzz. These counts move charge from anions to cations, so they compare only between sites with like neighbours, and to about 0.03 electron. A positive imbalance makes Vzz more positive, but uneven p orbitals, which aren't counted, often outweigh it.", "The gradient at Pt1, Pt2, Pt3 and Pt4 is what is left of large parts that cancel.", "At Ca, Sc, Ge1 and Ge2, a coarser mesh of k-points may change the gradient by up to a quarter, or by 0.04 × 10²¹ V/m² where it is small.", "We haven't compared a gradient at Pt1, Pt2, Pt3 and Pt4 with measurement, so the known error doesn't cover it."]}, "run_times": {"this_property": ["r²SCAN single point with electric field gradients (13 atoms, 1,024 k-points): 1.9 min on 4 vCPUs (Intel Xeon).", "r²SCAN single point with electric field gradients on a coarser k-mesh as a check (13 atoms, 400 k-points): 44 s on 4 vCPUs (Intel Xeon).", "r²SCAN single point (13 atoms, 400 k-points): 62 s on 4 vCPUs (AMD EPYC).", "Together these used 15 vCPU-minutes."]}}